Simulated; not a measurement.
{"property": "how strain changes a point defect's energies", "host": "L1₂ Al3Sc", "formula": "Al3Sc", "defect": "Ir on a site of Sc", "symbol": "Ir_Sc", "method": "Plane-wave PAW DFT, in a supercell of 108 sites with 6×6×6 k-points, Methfessel–Paxton smearing of 0.2 eV and the defect's own symmetry, at 0 K and without vibrations, dispersion or spin–orbit coupling. It started on that site and was rattled and relaxed, and no other site was searched. PBEsol relaxed the atoms to 0.005 eV/Å without strain, and to 0.01 at each strain of the series. r²SCAN and RPBE each moved the atoms again, without strain. Each method has its own lattice and elastic constants, and its cutoff's middle is 390 eV in PBEsol, 570 eV in r²SCAN and 390 eV in RPBE. Each relaxed cell was searched for lower electronic states of that symmetry. A strained one starts from the unstrained structure and magnetic order, so another form may come lower under strain. Dipoles come from the stress less the perfect supercell's, averaged over the defect's own symmetry.", "known_error": "On about 4×4×4 k-points the main method (PBEsol, or RPBE in Fe, Co and Ni) missed 63 measured volumes of solutes and vacancies in elemental metals by just over 25% of their mean size on average, with every clear sign right, which narrowly fails a mark that was set beforehand. It was worst in iron and for both vacancies that were checked, whose contractions came out about twice the measured ones. No compound was checked. The series' departures from straight lines depend on the k-mesh, and are unsure.", "definitions": "Strain and stress are positive in tension. The conventional cell's a lies along x and its b in the plane of x and y, and tensors are listed as xx, yy, zz, yz, xz and xy. The elastic dipole is minus the formation energy's slope in the strain, with the atoms' chemical potentials fixed. The relaxation volume is that energy's slope in the pressure, where 1 Å³ is 6.24 meV/GPa. It's the crystal's change of volume at a fixed number of sites. An atom's listed neighbours are only its nearest, and may leave out bonds that are over about a tenth longer. Under biaxial strain the crystal is a film on the named plane with a free face, and under uniaxial stress a bar along the named direction with free sides, both by linear elasticity. Slopes are for the printed orientation under each equivalent plane or direction. The series takes at each sign the one that lowers the energy most, as if the defect could turn.", "notes": [], "host_crystal": {"space_group": "Pm-3m", "a_b_c_Å": {"PBEsol": [4.071, 4.071, 4.071], "r²SCAN": [4.086, 4.086, 4.086], "RPBE": [4.138, 4.138, 4.138]}, "volume_per_atom_Å3": {"PBEsol": 16.87, "r²SCAN": 17.06, "RPBE": 17.71}, "bulk_modulus_GPa": {"PBEsol": 92, "r²SCAN": 94, "RPBE": 83}, "elastic_constants_in_PBEsol_GPa": {"C11": 192, "C12": 42, "C44": 78}}, "structure_in_PBEsol": {"point_group_within_0.04_Å": "4mm", "in_words": "One Ir has 4 Al at 2.48 Å and 4 Al at 2.82 Å, and lies 0.71 Å from a site of Sc, which in the perfect crystal has 12 neighbours at a mean 2.88 Å.", "nearest_atoms_Å": ["Ir 0.00 0.00 0.00", "Al 0.00 1.36 2.07", "Al 2.07 1.36 0.00", "Al 0.00 1.36 -2.07", "Al -2.07 1.36 0.00", "Al 1.93 -0.71 1.93", "Al 1.93 -0.71 -1.93", "Al -1.93 -0.71 1.93", "Al -1.93 -0.71 -1.93"]}, "Bader_charges_and_volumes_in_PBEsol": "Ir -3.38 e and 31.7 Å³; the perfect host's Al -0.36 e and 18.4 Å³; the perfect host's Sc +1.09 e and 12.2 Å³", "elastic_dipole_eV": {"PBEsol": [-3.3, 2.5, -3.3, 0.0, 0.0, 0.0], "r²SCAN": [-3.8, 2.4, -3.8, 0.0, 0.0, 0.0], "RPBE": [-3.1, 3.3, -3.1, 0.0, 0.0, 0.0]}, "relaxation_volume_Å3": {"PBEsol": -2.4, "r²SCAN": -3.0, "RPBE": -1.9}, "slopes_of_the_formation_energy": {"meV_per_%_of_biaxial_strain": {"(0 0 1), (1 0 0)": {"PBEsol": -6, "r²SCAN": -1, "RPBE": -15}, "(0 1 0)": {"PBEsol": 76, "r²SCAN": 86, "RPBE": 76}}, "meV_per_%_of_strain_under_uniaxial_stress": {"[1 0 0], [0 0 1]": {"PBEsol": 31, "r²SCAN": 36, "RPBE": 31}, "[0 1 0]": {"PBEsol": -36, "r²SCAN": -37, "RPBE": -44}}}, "agreement_of_the_methods": "Each of the defect's volumes and slopes has 3 methods. Of the 5 that aren't close to zero, they agree on every sign, and their range is a median 17% of the largest size.", "series_in_PBEsol": {"hydrostatic_pressure": {"volume_change_%": [-1.5, 0.0, 1.5], "pressure_GPa": [1.42, 0.0, -1.33], "defect": {"change_in_formation_energy_meV": [-23, 0, 18], "mean_distance_from_Ir_to_its_4_nearest_Al_Å": [2.484, 2.481, 2.479]}}, "biaxial_strain_on_(0 0 1)_unless_another_is_named": {"strain_%": [-2.0, -1.0, 0.0, 1.0, 2.0], "stress_GPa": [-4.75, -2.26, 0.0, 2.05, 3.88], "volume_change_per_unit_strain": 1.56, "defect": {"plane": ["(0 1 0)", "(0 1 0)", null, "(0 0 1)", "(0 0 1)"], "change_in_formation_energy_meV": [-184, -84, 0, -20, -66], "mean_distance_from_Ir_to_its_4_nearest_Al_Å": [2.471, 2.475, 2.481, 2.475, 2.473]}}, "uniaxial_stress_along_[1 0 0]_unless_another_is_named": {"strain_%": [-1.0, 0.0, 1.0], "stress_GPa": [-1.79, 0.0, 1.74], "volume_change_per_unit_strain": 0.64, "defect": {"direction": ["[1 0 0]", null, "[0 1 0]"], "change_in_formation_energy_meV": [-37, 0, -46], "mean_distance_from_Ir_to_its_4_nearest_Al_Å": [2.479, 2.481, 2.473]}}}, "run_times": ["PBEsol relaxation, in the DFT code (108 atoms): 35 s on 32 vCPUs (Intel Xeon).", "PBEsol relaxation and search for lower states of the perfect supercell, in the DFT code (108 atoms): 32 s on 32 vCPUs (AMD EPYC).", "PBEsol relaxation and search for lower states, in the DFT code (108 atoms): 384 s on 32 vCPUs (AMD EPYC 9755).", "PBEsol relaxations and searches for lower states under strain of the perfect supercell, in the DFT code, 5 runs (108 atoms): 64 to 226 s each on 32 vCPUs (AMD EPYC).", "PBEsol relaxations and searches for lower states under strain, in the DFT code, 3 runs (108 atoms): 450 to 746 s each on 32 vCPUs (AMD EPYC, Intel Xeon).", "r²SCAN relaxation and search for lower states of the perfect supercell, in the DFT code (108 atoms): 53 s on 32 vCPUs (AMD EPYC).", "r²SCAN relaxation and search for lower states, in the DFT code (108 atoms): 795 s on 32 vCPUs (AMD EPYC 9755).", "RPBE relaxation and search for lower states of the perfect supercell, in the DFT code (108 atoms): 46 s on 32 vCPUs (AMD EPYC).", "RPBE relaxation and search for lower states, in the DFT code (108 atoms): 241 s on 32 vCPUs (Intel Xeon)."]}